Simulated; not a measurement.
{"formula": "Na5Er4Si4O16F", "space_group": "I-4", "property": "electronic permittivity and Born charges", "method": {"name": "HSE06 perturbation theory, with the ions held, on the structure from r²SCAN", "program": "our DFT code", "known_error": "In our tests of HSE06 on 19 crystals without moments, the electronic permittivity was typically 2% from the measured one, and at worst 35% too low, but no tested crystal had 4f in the core."}, "notes": ["The indices and the reflectance, at normal incidence, hold well below the gap and above the vibrations, and the polarisability is by Clausius and Mossotti's relation. A single permittivity is a mean over directions, and the single index and the reflectance follow from the mean electronic permittivity. The principal indices are listed lowest first, and the birefringence is their spread.", "Tensors have x along a and y in the plane of a and b, and a Born tensor is that of the atom at its site's listed position, with a row for each direction of the field. An element's sites are numbered in the structure's order.", "The structure's stability wasn't tested in HSE06.", "The remaining notes are on the crystal's structure and ground state.", "Er is calculated as trivalent, with its 4f electrons held in the core, so their moment and levels are left out. Its PAW file is pslibrary's, regenerated with an added f projector that was set by agreement with VASP.", "The gap in r²SCAN is usually too narrow, but the 4f levels that are left out, above all Pr's and Tb's, can really lie inside a wide gap, and make the real one narrower still."], "structure": {"cell": {"a": 11.447, "c": 5.369}, "sites": [["Na", "2a", 0, 0, 0], ["Na", "8g", 0.0893, 0.3948, 0.4906], ["Er", "8g", 0.1151, 0.8185, 0.4755], ["Si", "8g", 0.1043, 0.2469, 0.9885], ["O", "8g", 0.0331, 0.2057, 0.7409], ["O", "8g", 0.0489, 0.1852, 0.2339], ["O", "8g", 0.1107, 0.3882, 0.0163], ["O", "8g", 0.2038, 0.7623, 0.071], ["F", "2b", 0, 0, 0.5]], "relaxed_in": "r²SCAN", "starting_structure": "a calculated one from the Materials Project"}, "values": {"electronic_permittivity": 2.87, "refractive_index": 1.69, "principal_refractive_indices": [1.69, 1.69, 1.702], "birefringence": 0.012, "reflectance_below_the_gap": 0.066, "electronic_polarisability_Å3_per_formula_unit": 32.3, "electronic_permittivity_tensor": [[2.86, 0, 0], [0, 2.86, 0], [0, 0, 2.9]], "born_charges_e": [{"site": "Na1", "mean": 1.12, "tensor": [[1.12, 0.02, 0], [-0.02, 1.12, 0], [0, 0, 1.13]]}, {"site": "Na2", "mean": 1.13, "tensor": [[1.15, 0.05, -0.01], [0.07, 1.17, 0.01], [-0.01, 0.01, 1.08]]}, {"site": "Er", "mean": 3.65, "tensor": [[3.98, -0.16, -0.16], [-0.14, 3.42, -0.02], [-0.05, -0.04, 3.56]]}, {"site": "Si", "mean": 2.95, "tensor": [[2.8, 0.43, -0.02], [0.37, 2.68, 0.07], [-0.08, 0.03, 3.36]]}, {"site": "O1", "mean": -2.0, "tensor": [[-2.26, -0.05, -0.52], [-0.07, -1.35, -0.4], [-0.48, -0.39, -2.38]]}, {"site": "O2", "mean": -1.98, "tensor": [[-2.13, -0.14, 0.36], [-0.08, -1.39, 0.41], [0.37, 0.43, -2.43]]}, {"site": "O3", "mean": -1.78, "tensor": [[-1.87, -0.14, -0.02], [-0.14, -2.1, -0.07], [-0.01, -0.1, -1.36]]}, {"site": "O4", "mean": -1.91, "tensor": [[-1.81, 0.23, 0.33], [0.19, -2.02, 0.04], [0.36, 0.01, -1.89]]}, {"site": "F", "mean": -1.4, "tensor": [[-1.63, -0.06, 0], [0.06, -1.63, 0], [0, 0, -0.93]]}]}, "ground_state": {"method": "r²SCAN", "program": "our DFT code", "energy_above_hull_meV_per_atom": 3, "magnetic_order_without_4f_moments": "none"}, "run_times": {"this_property": ["Our DFT code, HSE06 single point (30 atoms, 3×3×3 k-mesh): 2.0 min on 16 vCPUs (Intel Xeon).", "Our DFT code, HSE06 DFPT permittivity and Born charges with their ground state (30 atoms, 3×3×3 k-mesh): 11 min on 16 vCPUs (AMD EPYC).", "Together these used 3.3 vCPU-hours."]}}